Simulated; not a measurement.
{"formula": "Zr5Rh2In4", "space_group": "Pbam", "property": "vacancy", "of": {"defect": "In vacancy", "site": ["In", "4h", 0.1984, 0.5675, 0.5], "ends_as": "Rh on In's site beside a vacancy of Rh", "charge": 0}, "method": {"name": "r²SCAN supercell, relaxed in a fixed cell", "program": "dft", "known_error": "In 25 pure metals the vacancy's energy was 0.3 eV from the measured one on average and up to 1.1 eV off; no alloy or metallic compound was checked, and of magnetic compounds only two oxides, whose O vacancies were 0.3 and 0.9 eV too high."}, "notes": ["It is in a supercell of 88 atoms that repeats every 10.2 Å.", "In the compound the chemical potential of In is at most its element's, and wherever it is lower, the vacancy costs less by as much.", "An element's sites are numbered in the order in which the structure lists them."], "structure": {"cell": {"a": 7.601, "b": 17.472, "c": 3.406}, "sites": [["Zr", "2a", 0, 0, 0], ["Zr", "4g", 0.1387, 0.4193, 0], ["Zr", "4g", 0.2385, 0.7219, 0], ["Rh", "4h", 0.0533, 0.3069, 0.5], ["In", "4h", 0.0596, 0.8501, 0.5], ["In", "4h", 0.1984, 0.5675, 0.5]], "relaxed_in": "r²SCAN", "starting_structure": "a measured one from the Crystallography Open Database"}, "values": {"formation_energy_with_its_atom_put_in_its_element_eV": 2.37, "the_same_with_no_atom_moved_eV": 2.61, "element_as": "tetragonal In (space group I4/mmm)", "change_of_net_moment_muB": 0.0}, "ground_state": {"method": "r²SCAN", "program": "dft", "energy_above_hull_meV_per_atom": 0, "magnetic_order": "none"}, "notes_on_the_results": {"notes": ["Of the sites that DFT relaxed, the cheapest is In2. The energy with no atom moved is rough, since it adds the gain by relaxing as found on the relaxation's coarser k-points.", "Relaxing moves the nearest atoms: 1 Rh by 2.51 Å inwards; 8 Zr by 0.05 to 0.18 Å inwards; 3 In by 0.04 Å inwards on average. One Rh atom moves into the empty site and leaves its own, so the defect is an antisite beside a vacancy of Rh. The distances that shorten by 0.4 Å or more, to under 3.6 Å, are 2 Rh–Zr from 5.65 to 3.33 Å, 2 Rh–Zr from 5.28 to 3.35 Å, 1 In–Rh from 4.72 to 3.06 Å and 2 In–Rh from 4.48 to 3.43 Å.", "The final run's finer k-points raised the vacancy's energy by 0.10 eV, which is included. A learned potential (PET-OMat) gave DFT its first guesses. It also pushed the atoms around this vacancy to look for other minima, and the lowest that it reached in that way led DFT to the form that counts. Such a search can miss a still lower one. Also relaxed: In2 from its first guess, 0.07 eV higher (its largest move is Zr's 0.11 Å); In1 from a pushed guess, 0.08 eV higher (its largest move is Rh's 2.49 Å and its shortest new contact is In–Rh at 3.04 Å); In1 from its first guess, 0.35 eV higher (its largest move is Zr's 0.10 Å). Part of that comparison is only on the relaxation's coarser k-points."]}, "run_times": {"this_property": ["The learned potential PET-OMat, relaxations of a supercell with a vacancy (87 atoms, 2 defect positions): 31 s on 16 vCPUs (AMD EPYC).", "r²SCAN relaxation in a fixed cell, 5 runs (8 k-points): from 97 s (87 atoms, 4 steps) to 3.4 min (87 atoms, 5 steps) on 16 vCPUs (Intel Xeon), summing to 12 min.", "r²SCAN single point, 14 runs: from 44 s (22 atoms, 384 k-points) to 7.5 min (87 atoms, 96 k-points) on 16 vCPUs, summing to 55 min.", "r²SCAN single point (22 atoms, 32 k-points): 23 s on 4 vCPUs (Intel Xeon).", "Together these used 18 vCPU-hours.", "Its runs, timed or not, include those on the perfect crystal, but not any shared ones behind its element's energy."]}}